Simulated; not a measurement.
{"title": "The residual resistivity of amorphous Ti36Al24C40", "composition, at.%": {"Ti": 35.7, "Al": 24.3, "C": 40.0}, "series": ["The residual resistivity of amorphous Ti–Al–C with Ti:Al about 3:2", "The residual resistivity of amorphous Ti–Al–C with about 40 at.% C"], "method": "The Kubo–Greenwood formula, summed by our own script on the levels and velocities of plane-wave PAW DFT in VASP 6.6.1, in r²SCAN, PBEsol and LDA, all on structures that PBEsol relaxed at 520 eV on 2×2×2 k-points. Each method has one self-consistent run on each cell, on 8 other inequivalent k-points, at 400 eV, with a Gaussian smearing of 0.1 eV and the PBE PAW datasets C, Al and Ti_pv. The runs have no spin, and no moments were tried. A periodic cell conducts perfectly by itself, so each one's conductivity, as a mean over directions, was summed with an added scattering rate η of 0.1 to 0.5 eV (a Lorentzian's half width), and fitted to 1/(ρ + aη) + cη. The result is the cells' mean ρ, and the extrapolation is our own. The atoms are at rest, so it leaves out phonons, as well as grain boundaries, surfaces, spin–orbit coupling and localisation beyond the cell.", "structures found by": "Three glasses of 140 atoms in a cube were quenched on the learned potential PET-MAD-XS, which has no spin, with every mass set to 40 u. Each random packing was held at 4200 K for 4 ps, cooled to 1260 K at a fixed volume, in 20 ps, and then further at zero pressure. The learned potential PET-MAD relaxed its atoms, and PBEsol then relaxed those and its volume. That is a far faster quench than any real one, and a deposited film may be less dense, differently ordered, partly crystalline or of several phases.", "our tests": "We haven't tested the size of the glass's cell, or the speed of its quench.", "lab check": "This method missed its lab check on glasses. r²SCAN (or PBEsol, for one with moments) was off by a factor of 1.5 on average, where our limit for passing is 1.35, against the measured resistivities of 14 amorphous alloys of transition metals with Si, Al or N. It was too low for 12 of them, and sevenfold too low for the richest in Si. It also put two of Ti with Si in the wrong order, among three pairs that differ only in composition. All were of two elements, only one had N, and none had Cu, Ru, Rh, Ir, B, C, O or two transition metals.", "doubts": ["Some of these results are doubtful; see the notes after them."], "results": {"r²SCAN": {"the residual resistivity, in µΩ·cm": 265, "the same from each cell alone, µΩ·cm": [263, 263, 269], "the same from η of 0.2 to 0.6 eV, µΩ·cm": 261, "states at the Fermi level, per eV and atom": 0.37}, "PBEsol": {"the residual resistivity, in µΩ·cm": 246, "the same from each cell alone, µΩ·cm": [246, 245, 247], "the same from η of 0.2 to 0.6 eV, µΩ·cm": 244, "states at the Fermi level, per eV and atom": 0.41}, "LDA": {"the residual resistivity, in µΩ·cm": 246, "the same from each cell alone, µΩ·cm": [247, 244, 246], "the same from η of 0.2 to 0.6 eV, µΩ·cm": 243, "states at the Fermi level, per eV and atom": 0.42}}, "the methods' range, as % of their mean": 8, "each element's rough share of the states at the Fermi level within the atoms' spheres, in r²SCAN, %": {"Ti": 86, "Al": 4, "C": 10}, "the relaxed cells, in PBEsol": {"density, g/cm³": 3.98, "shortest and typical distance from an atom of the first element to the nearest of the second, Å": {"Al–Al": [2.49, 2.68], "Al–Ti": [2.49, 2.67], "Al–C": [1.92, 2.02], "Ti–Ti": [2.59, 2.81], "Ti–C": [1.95, 2.07], "C–C": [1.39, 2.64]}}, "the first cell": {"vectors, Å": [[11.84, 0.0, 0.0], [0.0, 11.84, 0.0], [0.0, 0.0, 11.84]], "atoms, Å": [["C", 11.09, 5.41, 3.65], ["C", 4.9, 10.97, 8.4], ["C", 9.49, 4.55, 11.54], ["C", 2.06, 7.63, 7.05], ["C", 9.31, 7.69, 3.05], ["C", 2.07, 2.05, 10.99], ["C", 4.09, 11.79, 2.03], ["C", 10.78, 3.62, 7.07], ["C", 0.16, 11.15, 11.03], ["C", 0.68, 6.17, 0.93], ["C", 7.57, 1.14, 3.11], ["C", 2.69, 1.72, 9.69], ["C", 8.95, 4.12, 10.27], ["C", 5.02, 6.22, 7.12], ["C", 0.95, 1.17, 5.8], ["C", 7.73, 0.65, 8.99], ["C", 3.54, 7.18, 9.68], ["C", 4.46, 0.66, 4.9], ["C", 5.54, 0.1, 11.34], ["C", 7.56, 4.59, 7.63], ["C", 1.46, 5.03, 0.47], ["C", 8.13, 9.25, 11.05], ["C", 11.84, 5.05, 9.61], ["C", 5.47, 3.24, 3.03], ["C", 7.16, 7.84, 1.77], ["C", 1.37, 4.51, 9.26], ["C", 10.98, 1.95, 10.38], ["C", 6.86, 9.39, 10.39], ["C", 7.87, 1.29, 10.26], ["C", 2.95, 6.36, 3.49], ["C", 1.68, 10.66, 8.84], ["C", 11.15, 11.83, 8.08], ["C", 7.55, 10.38, 6.39], ["C", 11.5, 10.2, 5.52], ["C", 4.24, 6.63, 2.9], ["C", 0.75, 9.03, 2.35], ["C", 4.68, 9.61, 7.94], ["C", 2.31, 3.15, 3.22], ["C", 2.29, 4.69, 6.58], ["C", 9.71, 10.81, 3.02], ["C", 5.0, 6.84, 0.56], ["C", 8.35, 9.53, 5.51], ["C", 10.24, 8.89, 8.05], ["C", 6.91, 6.24, 4.32], ["C", 8.17, 4.9, 1.86], ["C", 0.23, 2.83, 1.42], ["C", 6.51, 6.15, 10.09], ["C", 6.64, 10.13, 2.92], ["C", 2.69, 10.12, 4.22], ["C", 1.14, 7.26, 8.16], ["C", 5.88, 3.13, 9.8], ["C", 8.85, 4.0, 0.92], ["C", 0.4, 5.09, 4.66], ["C", 9.37, 0.56, 5.65], ["C", 0.04, 1.81, 4.84], ["C", 7.45, 7.79, 7.76], ["Al", 4.87, 3.62, 1.09], ["Al", 0.87, 9.24, 4.34], ["Al", 6.16, 8.84, 6.49], ["Al", 11.02, 6.65, 5.25], ["Al", 10.87, 11.82, 4.4], ["Al", 5.28, 8.4, 2.06], ["Al", 10.08, 10.93, 11.47], ["Al", 4.62, 5.82, 10.73], ["Al", 9.86, 8.29, 11.07], ["Al", 6.34, 4.37, 4.43], ["Al", 4.04, 10.24, 0.91], ["Al", 8.23, 6.18, 9.04], ["Al", 9.17, 7.87, 6.68], ["Al", 10.29, 2.94, 2.23], ["Al", 1.35, 8.16, 0.65], ["Al", 2.56, 0.13, 5.01], ["Al", 0.97, 1.64, 2.99], ["Al", 10.54, 3.54, 9.06], ["Al", 6.86, 3.06, 6.56], ["Al", 8.98, 0.44, 1.77], ["Al", 5.76, 4.8, 8.62], ["Al", 10.91, 5.97, 11.41], ["Al", 9.76, 0.63, 9.29], ["Al", 11.29, 10.46, 1.86], ["Al", 4.24, 4.55, 6.13], ["Al", 8.79, 6.73, 1.27], ["Al", 8.7, 2.11, 4.55], ["Al", 3.27, 8.99, 5.92], ["Al", 2.33, 3.17, 8.03], ["Al", 6.33, 1.99, 11.52], ["Al", 3.12, 0.16, 8.43], ["Al", 9.37, 5.02, 6.8], ["Al", 2.02, 10.41, 10.91], ["Al", 4.26, 1.93, 6.54], ["Ti", 0.87, 11.24, 6.95], ["Ti", 6.26, 0.02, 1.76], ["Ti", 10.8, 3.71, 4.9], ["Ti", 3.78, 1.68, 3.07], ["Ti", 9.21, 2.26, 11.5], ["Ti", 1.71, 6.23, 10.41], ["Ti", 8.0, 11.2, 4.2], ["Ti", 6.11, 1.73, 4.43], ["Ti", 1.64, 3.27, 5.19], ["Ti", 3.9, 3.3, 10.26], ["Ti", 6.96, 6.22, 6.5], ["Ti", 3.68, 0.87, 0.11], ["Ti", 2.06, 11.03, 2.45], ["Ti", 7.51, 11.31, 11.11], ["Ti", 6.22, 5.94, 2.19], ["Ti", 9.9, 10.6, 6.75], ["Ti", 2.81, 8.36, 3.0], ["Ti", 7.37, 8.24, 3.86], ["Ti", 1.97, 6.35, 5.28], ["Ti", 0.89, 4.64, 2.58], ["Ti", 11.49, 10.11, 9.28], ["Ti", 8.44, 9.53, 1.63], ["Ti", 11.26, 7.2, 2.42], ["Ti", 9.96, 9.16, 4.31], ["Ti", 4.92, 6.86, 4.79], ["Ti", 2.3, 3.15, 1.01], ["Ti", 8.87, 5.71, 3.76], ["Ti", 6.71, 7.65, 11.6], ["Ti", 5.06, 10.2, 10.26], ["Ti", 7.76, 0.59, 6.96], ["Ti", 5.35, 11.33, 6.42], ["Ti", 3.74, 8.15, 11.43], ["Ti", 0.37, 5.14, 7.42], ["Ti", 2.69, 8.85, 8.7], ["Ti", 0.75, 0.79, 9.58], ["Ti", 7.33, 2.89, 2.04], ["Ti", 4.72, 10.63, 3.69], ["Ti", 10.85, 1.57, 6.74], ["Ti", 0.35, 0.98, 0.4], ["Ti", 3.11, 6.02, 8.02], ["Ti", 7.2, 4.63, 11.39], ["Ti", 5.65, 0.92, 9.19], ["Ti", 7.81, 2.98, 9.05], ["Ti", 8.31, 9.34, 8.82], ["Ti", 11.01, 7.08, 8.93], ["Ti", 3.21, 6.02, 1.21], ["Ti", 0.05, 8.48, 6.78], ["Ti", 3.81, 4.49, 3.44], ["Ti", 5.55, 7.6, 8.83], ["Ti", 0.45, 3.48, 11.04]]}, "notes_on_the_results": {"doubts": ["Up to 26 of a cell's light atoms ended within 1.6 Å of another, and so are bonded to each other.", "A relaxation stopped early, with forces of up to 0.11 eV/Å and pressures of up to 0.1 GPa."]}, "run_times": ["melting and quenching, on the learned potential PET-MAD-XS, 3 runs (140 atoms): 1,150 to 1,459 s each on 4 vCPUs (AMD EPYC).", "relaxations with the learned potential PET-MAD, and not DFT, 3 runs (140 atoms): 36 to 61 s each on 4 vCPUs (AMD EPYC).", "PBEsol relaxation, in VASP, 10 runs (140 atoms): 275 to 3,160 s each on 32 vCPUs (AMD EPYC, Intel Xeon).", "r²SCAN single point with optical matrix elements, in VASP, 3 runs (140 atoms): 518 to 1,106 s each on 32 vCPUs (AMD EPYC).", "PBEsol single point with optical matrix elements, in VASP, 3 runs (140 atoms): 412 to 1,508 s each on 32 vCPUs (AMD EPYC, Intel Xeon).", "LDA single point with optical matrix elements, in VASP, 3 runs (140 atoms): 584 to 856 s each on 32 vCPUs (AMD EPYC, Intel Xeon)."]}